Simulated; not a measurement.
{"material": "TaMoN on GaP(110)", "family": "metallic compounds on III–V and II–VI semiconductors", "design": {"semiconductor": "GaP", "face": "(110)", "contact": "TaMoN"}, "name": "TaMoN on GaP(110)", "semiconductor": "GaP", "semiconductor_face": "(110)", "contact": "TaMoN", "contact_structure": "relaxed from COD 1525430", "contact_space_group": "P4/nmm", "spin": "none, so any magnetic order is left out", "terminating_element": null, "segregated_element": null, "method": "Periodic cells of alternating semiconductor and contact, each with two interfaces and its own orientation of the contact, which takes the strain. The learned potential PET-MAD chose each cell's endings and arrangement. Our DFT code then relaxed all but the semiconductor's middle in r²SCAN (PAW, 480 eV). A barrier joins r²SCAN's Fermi level to the bulk's HSE06 band edges through the electrostatic potential in that middle, with spin–orbit coupling in the valence edge. It and the interface energy are means of the cell's two interfaces. The interface energy is against the bulk semiconductor and the strained contact, whose strain energy is the learned potential's, at the chemical potentials given, which are in the middle of any range that is left free, and against the pure element for any added atoms. That with no reservoir has each cell at the potentials that favour it least, of those that the two crystals allow. A relaxation has settled once its forces are under 0.12 eV/Å and the next step promises under 0.03 eV, or once they are under 0.35 eV/Å and two steps have gained under 0.03 eV.", "check_against_measurements": {"summary": "This method failed its comparison with measurements on such contacts. Against 47 published barriers of cleanly laid contacts on III–V crystals, nearly all pure metals and two on an antimony-covered face, it was 0.30 eV off (root mean square), and 0.19 eV too low on average. The difference between two contacts on one crystal was 0.22 eV off, which is worse than the 0.17 eV of predicting none, though the difference between two semiconductors under one metal did beat that. These compounds, the ordered alloys and interface energies are unchecked. So these values are this method's, and aren't known to be a real contact's.", "properties": {}}, "notes": ["every interface is clean and at 0 K; the search lets the outer 3 to 4 Å of each crystal mix, which for a reactive metal can take up most or all of the contact, as that may be only 11 Å thick", "the search is short and can miss the lowest arrangement, and the barriers have no image lowering or band bending", "the k-mesh is shifted to leave out the zone's centre, so states at a band's very edge aren't sampled; a negative barrier means that the Fermi level lies in the band, and its size is rough", "VASP supplied the band edges' small steps from the k-mesh to the true extrema, and the spin–orbit shift"], "electron_barrier_eV": 1.23, "hole_barrier_eV": 1.0, "hse06_band_gap_eV": 2.23, "interface_energy_J_per_m2": 0.53, "interface_energy_with_no_reservoir_J_per_m2": 2.14, "values_are": "means over the cells", "cells_without_a_result": 0, "barrier_standard_error_eV": 0.08, "barrier_standard_error_is": "from the 0.14 eV by which such a contact's cells usually scatter", "chemical_potentials_against_the_elements_eV": {"Ga": -0.53, "P": -0.53, "Ta": -0.89, "Mo": -0.89, "N": -0.89}, "cells": [{"contact_face": "(001)", "contact_strains_percent": [2.3, -3.6], "area_angstrom2": 84.0, "formula": "Ga60Mo36N55P60Ta54", "electron_barrier_eV": 1.14, "hole_barrier_eV": 1.1, "interface_energy_J_per_m2": 0.54, "k_mesh": [4, 4, 1], "largest_force_eV_per_angstrom": 0.113, "relaxation_settled": true, "thickest_mixed_layer_angstrom": 0.0, "contact_atoms": 145, "contact_atoms_over_3.6_angstrom_from_the_semiconductors": 108, "structure_from_the_learned_potential": {"lattice_angstrom": [[7.707, 5.45, 0.0], [-7.707, 5.45, 0.0], [-4.122, 2.244, 50.132]], "species": ["Ta", "Ta", "Ta", "Ta", "Ta", "Ta", "Ta", "Ta", "Ta", "N", "N", "N", "N", "N", "N", "N", "N", "N", "N", "N", "N", "N", "N", "N", "N", "N", "N", "Ta", "Ta", "Ta", "Ta", "Ta", "Ta", "Ta", "Ta", "Ta", "N", "P", "P", "Ga", "Ga", "P", "P", "Ga", "Ga", "Ga", "Ga", "P", "Ga", "P", "Ga", "P", "P", "P", "P", "P", "P", "Ga", "Ga", "Ga", "Ga", "Ga", "Ga", "Ga", "Ga", "P", "P", "P", "P", "Ga", "P", "Ga", "P", "Ga", "P", "Ga", "P", "Ga", "P", "Ga", "P", "Ga", "P", "Ga", "P", "Ga", "P", "Ga", "P", "Ga", "P", "Ga", "P", "Ga", "P", "Ga", "P", "Ga", "P", "Ga", "P", "Ga", "P", "Ga", "P", "Ga", "P", "Ga", "P", "Ga", "P", "Ga", "P", "Ga", "P", "Ga", "P", "Ga", "P", "Ga", "P", "Ga", "P", "Ga", "P", "P", "P", "P", "P", "Ga", "Ga", "Ga", "Ga", "Ga", "Ga", "Ga", "Ga", "P", "P", "P", "P", "P", "P", "Ga", "Ga", "P", "P", "Ga", "Ga", "Ga", "P", "Ga", "Ga", "Ga", "P", "P", "P", "Ta", "Ta", "Ta", "Ta", "Ta", "Ta", "Ta", "Ta", "Ta", "N", "N", "N", "N", "N", "N", "N", "N", "N", "N", "N", "N", "N", "N", "N", "N", "N", "N", "Ta", "Ta", "Ta", "Ta", "Ta", "Ta", "Ta", "Ta", "Ta", "Mo", "Mo", "Mo", "Mo", "Mo", "Mo", "Mo", "Mo", "Mo", "Mo", "Mo", "Mo", "Mo", "Mo", "Mo", "Mo", "Mo", "Mo", "Ta", "Ta", "Ta", "Ta", "Ta", "Ta", "Ta", "Ta", "Ta", "N", "N", "N", "N", "N", "N", "N", "N", "N", "N", "N", "N", "N", "N", "N", "N", "N", "N", "Ta", "Ta", "Ta", "Ta", "Ta", "Ta", "Ta", "Ta", "Ta", "Mo", "Mo", "Mo", "Mo", "Mo", "Mo", "Mo", "Mo", "Mo", "Mo", "Mo", "Mo", "Mo", "Mo", "Mo", "Mo", "Mo", "Mo"], "cartesian_positions_angstrom": [[1.788, 4.141, -18.566], [0.942, 8.354, -18.568], [0.079, 1.724, -18.556], [3.5, 6.608, -18.568], [6.061, 4.748, -18.57], [-5.052, 5.341, -18.557], [-2.508, 3.561, -18.537], [-0.772, 6.016, -18.537], [-3.328, 7.782, -18.526], [3.905, 4.464, -18.292], [5.651, 6.894, -18.253], [0.502, 10.498, -18.263], [1.385, 6.235, -18.25], [-1.212, 8.103, -18.255], [3.084, 8.699, -18.24], [2.228, 2.017, -18.224], [-0.357, 3.866, -18.2], [-2.919, 5.675, -18.184], [1.009, 8.306, -16.428], [6.007, 4.784, -16.409], [3.514, 6.615, -16.371], [-0.776, 6.053, -16.362], [-5.077, 5.336, -16.352], [0.068, 1.704, -16.292], [-2.496, 3.553, -16.284], [1.813, 4.119, -16.286], [-3.325, 7.8, -16.221], [3.926, 4.397, -16.168], [-0.306, 3.853, -16.108], [0.515, 10.464, -16.055], [5.629, 6.923, -15.982], [2.188, 1.982, -15.989], [-2.883, 5.694, -15.922], [1.375, 6.246, -15.844], [3.098, 8.669, -15.794], [-1.105, 8.17, -15.672], [-0.134, 9.512, -14.49], [2.304, 7.271, -13.705], [-1.861, 6.808, -13.602], [-0.051, 5.299, -13.633], [3.873, 5.396, -13.636], [-5.783, 6.797, -13.523], [5.833, 6.871, -13.495], [-3.986, 5.192, -13.504], [-0.052, 10.881, -13.14], [-1.998, 8.164, -11.596], [1.956, 2.73, -11.588], [3.84, 4.14, -11.622], [-1.897, 2.774, -11.569], [0.052, 4.125, -11.6], [1.947, 8.205, -11.564], [-3.822, 4.111, -11.472], [-0.023, 9.46, -11.361], [1.948, 6.799, -9.672], [-1.927, 6.819, -9.654], [5.803, 6.825, -9.648], [-5.779, 6.82, -9.644], [3.881, 5.45, -9.652], [0.01, 5.467, -9.652], [-3.846, 5.482, -9.571], [0.006, 10.903, -9.522], [1.937, 8.165, -7.716], [-1.918, 8.179, -7.707], [1.933, 2.741, -7.716], [-1.922, 2.733, -7.71], [0.003, 4.097, -7.725], [3.867, 4.093, -7.72], [-3.853, 4.085, -7.687], [0.013, 9.528, -7.64], [-3.852, 5.456, -5.768], [1.932, 6.807, -5.786], [0.008, 0.016, -5.748], [-1.924, 6.811, -5.784], [0.003, 5.45, -5.783], [-1.923, 1.367, -5.784], [3.861, 5.45, -5.781], [1.933, 1.374, -5.787], [-1.927, 8.175, -3.854], [-3.854, 4.088, -3.854], [1.927, 2.725, -3.854], [0.0, 9.538, -3.854], [1.927, 8.175, -3.854], [0.0, 4.088, -3.854], [-1.927, 2.725, -3.854], [3.854, 4.088, -3.854], [0.0, 0.0, -1.927], [-1.927, 6.812, -1.927], [3.854, 5.45, -1.927], [1.927, 1.362, -1.927], [-3.854, 5.45, -1.927], [1.927, 6.812, -1.927], [0.0, 5.45, -1.927], [-1.927, 1.362, -1.927], [1.927, 2.725, 0.0], [0.0, 9.538, 0.0], [-1.927, 2.725, 0.0], [3.854, 4.088, 0.0], [-1.927, 8.175, 0.0], [-3.854, 4.088, 0.0], [1.927, 8.175, 0.0], [0.0, 4.088, 0.0], [3.854, 5.45, 1.927], [1.927, 1.362, 1.927], [0.0, 5.45, 1.927], [-1.927, 1.362, 1.927], [0.0, 0.0, 1.927], [-1.927, 6.812, 1.927], [-3.854, 5.45, 1.927], [1.927, 6.812, 1.927], [-1.927, 2.725, 3.854], [3.854, 4.088, 3.854], [1.927, 8.175, 3.854], [0.0, 4.088, 3.854], [1.927, 2.725, 3.854], [0.0, 9.538, 3.854], [-1.927, 8.175, 3.854], [-3.854, 4.088, 3.854], [-0.002, 5.444, 5.782], [-1.93, 1.367, 5.788], [-3.858, 5.445, 5.782], [1.923, 6.806, 5.776], [3.856, 5.454, 5.763], [1.925, 1.357, 5.782], [-0.006, 0.003, 5.767], [-1.93, 6.802, 5.781], [3.856, 4.072, 7.67], [-0.012, 9.528, 7.681], [-0.002, 4.073, 7.711], [-3.868, 4.081, 7.718], [1.913, 8.166, 7.7], [1.928, 2.72, 7.708], [-1.938, 2.726, 7.722], [-1.928, 8.157, 7.709], [3.841, 5.454, 9.562], [-0.007, 10.925, 9.564], [-3.857, 5.447, 9.639], [-0.001, 5.408, 9.651], [1.917, 6.797, 9.629], [-5.792, 6.804, 9.645], [-1.918, 6.776, 9.647], [5.761, 6.81, 9.661], [3.816, 4.01, 11.412], [0.021, 9.546, 11.441], [-1.922, 8.196, 11.514], [1.94, 8.192, 11.536], [-3.843, 4.117, 11.594], [-0.067, 4.078, 11.615], [1.842, 2.701, 11.578], [-1.982, 2.68, 11.629], [3.742, 5.158, 13.381], [2.021, 6.81, 13.42], [-0.193, 10.539, 13.512], [0.048, 5.426, 13.548], [-3.942, 5.302, 13.618], [5.799, 6.712, 13.603], [-5.544, 6.994, 13.637], [-1.448, 7.325, 13.635], [-0.615, 8.788, 15.727], [-6.559, 5.784, 15.787], [-2.325, 6.356, 15.771], [2.833, 2.768, 15.798], [4.58, 5.208, 15.85], [1.959, 7.012, 15.889], [-1.487, 2.112, 15.965], [-3.999, 3.984, 16.034], [0.239, 4.522, 16.069], [0.657, 2.451, 16.183], [1.522, 9.104, 16.198], [-1.88, 4.246, 16.212], [-2.755, 8.513, 16.23], [2.371, 4.882, 16.238], [4.067, 7.313, 16.232], [-0.165, 6.713, 16.264], [6.691, 5.458, 16.298], [-4.453, 6.146, 16.317], [-6.604, 5.789, 18.12], [2.797, 2.775, 18.122], [4.516, 5.182, 18.124], [-0.62, 8.814, 18.128], [-2.313, 6.388, 18.136], [-4.05, 3.988, 18.142], [-1.477, 2.15, 18.162], [1.956, 7.002, 18.168], [0.232, 4.582, 18.199], [-2.756, 8.51, 18.434], [1.5, 9.125, 18.439], [2.386, 4.876, 18.455], [0.674, 2.446, 18.464], [-0.192, 6.723, 18.464], [-1.902, 4.281, 18.478], [6.671, 5.463, 18.471], [4.085, 7.299, 18.48], [-4.464, 6.124, 18.486], [1.948, 7.002, 20.345], [-4.05, 3.978, 20.336], [-2.331, 6.401, 20.344], [4.522, 5.176, 20.339], [-1.474, 2.147, 20.341], [0.24, 4.58, 20.352], [-0.62, 8.815, 20.34], [-6.613, 5.786, 20.338], [2.813, 2.76, 20.337], [1.521, 9.12, 21.858], [-4.474, 6.091, 21.856], [-2.76, 8.513, 21.857], [4.09, 7.301, 21.857], [-1.905, 4.272, 21.861], [-0.192, 6.698, 21.86], [6.66, 5.483, 21.856], [0.666, 2.455, 21.86], [2.381, 4.878, 21.859], [1.955, 7.001, 23.712], [-4.04, 3.974, 23.709], [-2.328, 6.395, 23.711], [4.524, 5.185, 23.71], [-1.472, 2.156, 23.71], [0.241, 4.578, 23.713], [-0.615, 8.818, 23.71], [-6.609, 5.791, 23.71], [2.81, 2.762, 23.71], [1.526, 9.12, 24.049], [-4.469, 6.091, 24.051], [-2.756, 8.513, 24.05], [4.095, 7.303, 24.049], [-1.899, 4.274, 24.052], [-0.187, 6.696, 24.05], [6.665, 5.486, 24.05], [0.668, 2.458, 24.051], [2.381, 4.88, 24.05], [1.952, 7.0, 25.988], [-4.043, 3.972, 25.991], [-2.33, 6.394, 25.99], [4.521, 5.183, 25.986], [-1.474, 2.155, 25.992], [0.239, 4.578, 25.992], [-0.617, 8.816, 25.987], [-6.612, 5.789, 25.992], [2.808, 2.761, 25.99], [1.525, 9.122, 26.325], [-4.47, 6.093, 26.328], [-2.758, 8.514, 26.324], [4.093, 7.304, 26.325], [-1.903, 4.275, 26.327], [-0.189, 6.698, 26.324], [6.663, 5.488, 26.326], [0.667, 2.459, 26.327], [2.381, 4.882, 26.326], [1.95, 7.001, 28.18], [-4.045, 3.972, 28.187], [-2.334, 6.389, 28.184], [4.52, 5.182, 28.177], [-1.474, 2.157, 28.188], [0.236, 4.573, 28.183], [-0.619, 8.817, 28.178], [-6.611, 5.792, 28.188], [2.803, 2.757, 28.186], [1.518, 9.125, 29.696], [-4.478, 6.096, 29.715], [-2.764, 8.512, 29.686], [4.09, 7.295, 29.695], [-1.902, 4.266, 29.711], [-0.193, 6.695, 29.685], [6.662, 5.485, 29.69], [0.666, 2.46, 29.716], [2.379, 4.875, 29.686]]}, "structure_relaxed_in_r2scan": {"lattice_angstrom": [[7.707, 5.45, 0.0], [-7.707, 5.45, 0.0], [-4.157, 2.216, 50.13]], "species": ["Ta", "Ta", "Ta", "Ta", "Ta", "Ta", "Ta", "Ta", "Ta", "N", "N", "N", "N", "N", "N", "N", "N", "N", "N", "N", "N", "N", "N", "N", "N", "N", "N", "Ta", "Ta", "Ta", "Ta", "Ta", "Ta", "Ta", "Ta", "Ta", "N", "P", "P", "Ga", "Ga", "P", "P", "Ga", "Ga", "Ga", "Ga", "P", "Ga", "P", "Ga", "P", "P", "P", "P", "P", "P", "Ga", "Ga", "Ga", "Ga", "Ga", "Ga", "Ga", "Ga", "P", "P", "P", "P", "Ga", "P", "Ga", "P", "Ga", "P", "Ga", "P", "Ga", "P", "Ga", "P", "Ga", "P", "Ga", "P", "Ga", "P", "Ga", "P", "Ga", "P", "Ga", "P", "Ga", "P", "Ga", "P", "Ga", "P", "Ga", "P", "Ga", "P", "Ga", "P", "Ga", "P", "Ga", "P", "Ga", "P", "Ga", "P", "Ga", "P", "Ga", "P", "Ga", "P", "Ga", "P", "Ga", "P", "Ga", "P", "P", "P", "P", "P", "Ga", "Ga", "Ga", "Ga", "Ga", "Ga", "Ga", "Ga", "P", "P", "P", "P", "P", "P", "Ga", "Ga", "P", "P", "Ga", "Ga", "Ga", "P", "Ga", "Ga", "Ga", "P", "P", "P", "Ta", "Ta", "Ta", "Ta", "Ta", "Ta", "Ta", "Ta", "Ta", "N", "N", "N", "N", "N", "N", "N", "N", "N", "N", "N", "N", "N", "N", "N", "N", "N", "N", "Ta", "Ta", "Ta", "Ta", "Ta", "Ta", "Ta", "Ta", "Ta", "Mo", "Mo", "Mo", "Mo", "Mo", "Mo", "Mo", "Mo", "Mo", "Mo", "Mo", "Mo", "Mo", "Mo", "Mo", "Mo", "Mo", "Mo", "Ta", "Ta", "Ta", "Ta", "Ta", "Ta", "Ta", "Ta", "Ta", "N", "N", "N", "N", "N", "N", "N", "N", "N", "N", "N", "N", "N", "N", "N", "N", "N", "N", "Ta", "Ta", "Ta", "Ta", "Ta", "Ta", "Ta", "Ta", "Ta", "Mo", "Mo", "Mo", "Mo", "Mo", "Mo", "Mo", "Mo", "Mo", "Mo", "Mo", "Mo", "Mo", "Mo", "Mo", "Mo", "Mo", "Mo"], "cartesian_positions_angstrom": [[1.819, 4.19, -18.524], [1.005, 8.398, -18.551], [0.135, 1.753, -18.505], [3.541, 6.633, -18.534], [6.134, 4.783, -18.542], [-4.982, 5.378, -18.514], [-2.457, 3.589, -18.52], [-0.721, 6.034, -18.523], [-3.253, 7.796, -18.493], [3.978, 4.479, -18.317], [5.694, 6.915, -18.247], [0.578, 10.532, -18.208], [1.425, 6.289, -18.227], [-1.141, 8.136, -18.198], [3.131, 8.727, -18.226], [2.294, 2.064, -18.208], [-0.317, 3.887, -18.219], [-2.853, 5.697, -18.171], [1.066, 8.365, -16.402], [6.054, 4.828, -16.383], [3.572, 6.61, -16.331], [-0.692, 6.056, -16.328], [-4.976, 5.359, -16.3], [0.127, 1.744, -16.264], [-2.453, 3.575, -16.273], [1.841, 4.185, -16.272], [-3.262, 7.834, -16.2], [3.972, 4.445, -16.188], [-0.273, 3.915, -16.033], [0.609, 10.491, -15.992], [5.699, 6.957, -16.01], [2.266, 2.017, -16.013], [-2.764, 5.687, -15.85], [1.403, 6.336, -15.839], [3.161, 8.702, -15.8], [-1.063, 8.161, -15.725], [-0.163, 9.527, -14.499], [2.384, 7.307, -13.749], [-1.855, 6.882, -13.656], [-0.208, 5.229, -13.69], [3.879, 5.361, -13.626], [-5.843, 6.746, -13.58], [5.794, 6.892, -13.515], [-4.07, 5.121, -13.562], [-0.129, 10.869, -13.158], [-2.008, 8.142, -11.608], [1.906, 2.704, -11.622], [3.809, 4.099, -11.613], [-1.93, 2.775, -11.561], [0.01, 4.111, -11.612], [1.942, 8.181, -11.593], [-3.853, 4.111, -11.481], [-0.036, 9.449, -11.372], [1.915, 6.794, -9.675], [-1.951, 6.806, -9.654], [5.762, 6.807, -9.656], [-5.812, 6.816, -9.654], [3.837, 5.429, -9.657], [-0.016, 5.445, -9.664], [-3.879, 5.474, -9.586], [-0.026, 10.895, -9.536], [1.917, 8.158, -7.728], [-1.939, 8.17, -7.718], [1.908, 2.733, -7.725], [-1.945, 2.722, -7.724], [-0.021, 4.091, -7.724], [3.844, 4.083, -7.717], [-3.874, 4.082, -7.692], [-0.008, 9.522, -7.648], [-3.866, 5.45, -5.775], [1.921, 6.807, -5.789], [-0.006, 0.009, -5.757], [-1.937, 6.809, -5.785], [-0.009, 5.446, -5.788], [-1.936, 1.366, -5.786], [3.848, 5.445, -5.786], [1.919, 1.371, -5.788], [-1.927, 8.175, -3.854], [-3.854, 4.088, -3.854], [1.927, 2.725, -3.854], [0.0, 9.538, -3.854], [1.927, 8.175, -3.854], [0.0, 4.088, -3.854], [-1.927, 2.725, -3.854], [3.854, 4.088, -3.854], [0.0, 0.0, -1.927], [-1.927, 6.812, -1.927], [3.854, 5.45, -1.927], [1.927, 1.362, -1.927], [-3.854, 5.45, -1.927], [1.927, 6.812, -1.927], [0.0, 5.45, -1.927], [-1.927, 1.362, -1.927], [1.927, 2.725, 0.0], [0.0, 9.538, 0.0], [-1.927, 2.725, 0.0], [3.854, 4.088, 0.0], [-1.927, 8.175, 0.0], [-3.854, 4.088, 0.0], [1.927, 8.175, 0.0], [0.0, 4.088, 0.0], [3.854, 5.45, 1.927], [1.927, 1.362, 1.927], [0.0, 5.45, 1.927], [-1.927, 1.362, 1.927], [0.0, 0.0, 1.927], [-1.927, 6.812, 1.927], [-3.854, 5.45, 1.927], [1.927, 6.812, 1.927], [-1.927, 2.725, 3.854], [3.854, 4.088, 3.854], [1.927, 8.175, 3.854], [0.0, 4.088, 3.854], [1.927, 2.725, 3.854], [0.0, 9.538, 3.854], [-1.927, 8.175, 3.854], [-3.854, 4.088, 3.854], [-0.011, 5.448, 5.782], [-1.938, 1.37, 5.791], [-3.867, 5.448, 5.784], [1.915, 6.814, 5.784], [3.846, 5.456, 5.769], [1.916, 1.363, 5.785], [-0.013, 0.003, 5.772], [-1.938, 6.809, 5.785], [3.84, 4.087, 7.682], [-0.024, 9.539, 7.689], [-0.017, 4.084, 7.708], [-3.882, 4.089, 7.717], [1.9, 8.171, 7.717], [1.915, 2.729, 7.712], [-1.952, 2.734, 7.727], [-1.944, 8.169, 7.715], [3.818, 5.453, 9.593], [-0.029, 10.936, 9.579], [-3.878, 5.448, 9.647], [-0.031, 5.425, 9.646], [1.894, 6.808, 9.651], [-5.807, 6.813, 9.642], [-1.947, 6.793, 9.646], [5.738, 6.821, 9.664], [3.812, 4.023, 11.452], [-0.005, 9.571, 11.46], [-1.918, 8.196, 11.535], [1.912, 8.214, 11.556], [-3.87, 4.124, 11.602], [-0.074, 4.079, 11.592], [1.846, 2.707, 11.583], [-1.996, 2.691, 11.639], [3.684, 5.194, 13.423], [1.967, 6.838, 13.47], [-0.29, 10.522, 13.563], [0.027, 5.385, 13.558], [-4.04, 5.294, 13.651], [5.722, 6.733, 13.645], [-5.571, 7.062, 13.68], [-1.427, 7.36, 13.68], [-0.613, 8.813, 15.727], [-6.5, 5.764, 15.749], [-2.32, 6.4, 15.762], [2.856, 2.775, 15.8], [4.642, 5.202, 15.851], [2.002, 7.016, 15.96], [-1.441, 2.096, 15.967], [-3.99, 4.034, 15.996], [0.284, 4.551, 16.095], [0.693, 2.461, 16.194], [1.521, 9.098, 16.189], [-1.865, 4.266, 16.202], [-2.734, 8.518, 16.214], [2.412, 4.877, 16.227], [4.103, 7.333, 16.222], [-0.161, 6.707, 16.251], [6.765, 5.465, 16.262], [-4.422, 6.146, 16.3], [-6.57, 5.792, 18.124], [2.842, 2.774, 18.137], [4.57, 5.194, 18.128], [-0.6, 8.822, 18.139], [-2.306, 6.401, 18.136], [-4.038, 3.982, 18.168], [-1.436, 2.161, 18.166], [1.97, 7.003, 18.175], [0.275, 4.578, 18.233], [-2.725, 8.516, 18.442], [1.515, 9.132, 18.436], [2.436, 4.878, 18.447], [0.719, 2.441, 18.451], [-0.188, 6.724, 18.454], [-1.891, 4.29, 18.441], [6.715, 5.479, 18.463], [4.118, 7.303, 18.459], [-4.443, 6.121, 18.483], [1.975, 7.006, 20.332], [-4.024, 3.978, 20.34], [-2.305, 6.399, 20.346], [4.55, 5.192, 20.338], [-1.447, 2.167, 20.334], [0.264, 4.588, 20.348], [-0.592, 8.822, 20.346], [-6.583, 5.794, 20.343], [2.834, 2.776, 20.347], [1.547, 9.126, 21.868], [-4.448, 6.099, 21.867], [-2.735, 8.522, 21.866], [4.118, 7.309, 21.866], [-1.882, 4.282, 21.873], [-0.167, 6.704, 21.871], [6.687, 5.495, 21.863], [0.691, 2.465, 21.869], [2.409, 4.889, 21.87], [1.974, 7.007, 23.726], [-4.021, 3.979, 23.726], [-2.309, 6.402, 23.727], [4.545, 5.191, 23.724], [-1.451, 2.162, 23.726], [0.262, 4.586, 23.727], [-0.595, 8.823, 23.724], [-6.59, 5.798, 23.725], [2.831, 2.768, 23.725], [1.546, 9.127, 24.062], [-4.45, 6.098, 24.064], [-2.737, 8.522, 24.061], [4.116, 7.31, 24.062], [-1.88, 4.281, 24.065], [-0.167, 6.704, 24.064], [6.685, 5.493, 24.06], [0.689, 2.466, 24.064], [2.403, 4.887, 24.063], [1.974, 7.007, 25.994], [-4.021, 3.979, 26.0], [-2.31, 6.401, 25.997], [4.543, 5.191, 25.993], [-1.451, 2.162, 26.001], [0.261, 4.585, 26.001], [-0.596, 8.824, 25.991], [-6.591, 5.797, 25.997], [2.829, 2.767, 25.998], [1.544, 9.127, 26.333], [-4.451, 6.098, 26.336], [-2.738, 8.522, 26.332], [4.116, 7.31, 26.335], [-1.881, 4.281, 26.336], [-0.168, 6.704, 26.333], [6.683, 5.492, 26.335], [0.69, 2.466, 26.338], [2.403, 4.887, 26.334], [1.978, 7.008, 28.186], [-4.019, 3.979, 28.196], [-2.314, 6.396, 28.189], [4.542, 5.193, 28.188], [-1.45, 2.167, 28.199], [0.259, 4.582, 28.196], [-0.597, 8.823, 28.182], [-6.591, 5.797, 28.193], [2.828, 2.766, 28.195], [1.545, 9.129, 29.72], [-4.458, 6.098, 29.726], [-2.736, 8.51, 29.702], [4.121, 7.314, 29.718], [-1.878, 4.283, 29.749], [-0.174, 6.704, 29.704], [6.687, 5.494, 29.703], [0.692, 2.467, 29.733], [2.398, 4.89, 29.708]]}}, {"contact_face": "(001)", "contact_strains_percent": [2.3, -3.6], "area_angstrom2": 84.0, "formula": "Ga60Mo36N54P60Ta54", "electron_barrier_eV": 1.25, "hole_barrier_eV": 0.99, "interface_energy_J_per_m2": 0.52, "k_mesh": [4, 2, 1], "largest_force_eV_per_angstrom": 0.1, "relaxation_settled": true, "thickest_mixed_layer_angstrom": 0.0, "contact_atoms": 144, "contact_atoms_over_3.6_angstrom_from_the_semiconductors": 108, "structure_from_the_learned_potential": {"lattice_angstrom": [[3.854, 5.45, 0.0], [-11.561, 5.45, 0.0], [2.143, -1.258, 50.024]], "species": ["Ta", "Ta", "Ta", "Ta", "Ta", "Ta", "Ta", "Ta", "Ta", "N", "N", "N", "N", "N", "N", "N", "N", "N", "N", "N", "N", "N", "N", "N", "N", "N", "N", "Ta", "Ta", "Ta", "Ta", "Ta", "Ta", "Ta", "Ta", "Ta", "Ga", "P", "P", "P", "P", "Ga", "Ga", "Ga", "Ga", "Ga", "P", "P", "Ga", "P", "Ga", "P", "P", "P", "P", "P", "Ga", "Ga", "Ga", "Ga", "Ga", "Ga", "Ga", "Ga", "P", "P", "P", "P", "Ga", "P", "Ga", "P", "Ga", "P", "Ga", "P", "Ga", "P", "Ga", "P", "Ga", "P", "Ga", "P", "Ga", "P", "Ga", "P", "Ga", "P", "Ga", "P", "Ga", "P", "Ga", "P", "Ga", "P", "Ga", "P", "Ga", "P", "Ga", "P", "Ga", "P", "Ga", "P", "Ga", "P", "Ga", "P", "Ga", "P", "Ga", "P", "Ga", "P", "Ga", "P", "Ga", "P", "Ga", "P", "P", "P", "P", "P", "Ga", "Ga", "Ga", "Ga", "Ga", "Ga", "Ga", "Ga", "P", "P", "P", "P", "P", "Ga", "P", "Ga", "P", "P", "Ga", "Ga", "Ga", "Ga", "P", "Ga", "P", "P", "P", "Ga", "Ta", "Ta", "Ta", "Ta", "Ta", "Ta", "Ta", "Ta", "Ta", "N", "N", "N", "N", "N", "N", "N", "N", "N", "N", "N", "N", "N", "N", "N", "N", "N", "N", "Ta", "Ta", "Ta", "Ta", "Ta", "Ta", "Ta", "Ta", "Ta", "Mo", "Mo", "Mo", "Mo", "Mo", "Mo", "Mo", "Mo", "Mo", "Mo", "Mo", "Mo", "Mo", "Mo", "Mo", "Mo", "Mo", "Mo", "Ta", "Ta", "Ta", "Ta", "Ta", "Ta", "Ta", "Ta", "Ta", "N", "N", "N", "N", "N", "N", "N", "N", "N", "N", "N", "N", "N", "N", "N", "N", "N", "N", "Ta", "Ta", "Ta", "Ta", "Ta", "Ta", "Ta", "Ta", "Ta", "Mo", "Mo", "Mo", "Mo", "Mo", "Mo", "Mo", "Mo", "Mo", "Mo", "Mo", "Mo", "Mo", "Mo", "Mo", "Mo", "Mo", "Mo"], "cartesian_positions_angstrom": [[-0.843, 6.391, -18.477], [-10.219, 5.16, -18.464], [2.206, 5.78, -18.466], [-7.248, 4.553, -18.45], [-1.25, 3.334, -18.458], [1.727, 2.714, -18.444], [-6.803, 7.549, -18.433], [-3.84, 6.979, -18.417], [-4.259, 3.962, -18.405], [0.462, 4.568, -18.187], [-8.093, 9.384, -18.154], [0.037, 1.524, -18.174], [-5.115, 8.786, -18.136], [-2.957, 2.132, -18.134], [-8.542, 6.385, -18.14], [-2.115, 8.189, -18.116], [-5.53, 5.755, -18.112], [-2.539, 5.153, -18.064], [-7.245, 4.538, -16.317], [-0.811, 6.404, -16.303], [2.21, 5.746, -16.262], [-10.206, 5.158, -16.25], [-3.835, 6.984, -16.198], [-6.865, 7.548, -16.202], [-1.244, 3.328, -16.174], [-4.224, 3.924, -16.164], [1.695, 2.742, -16.164], [0.449, 4.495, -16.081], [-8.079, 9.393, -16.027], [-2.918, 2.133, -15.879], [-2.101, 8.197, -15.803], [-8.565, 6.315, -15.729], [-2.527, 5.249, -15.749], [-5.107, 8.736, -15.663], [-5.559, 5.756, -15.572], [0.014, 1.454, -15.485], [-7.42, 4.644, -13.806], [-1.896, 1.57, -13.617], [-1.788, 6.969, -13.574], [-5.372, 7.356, -13.574], [-9.823, 6.692, -13.547], [0.078, 5.387, -13.576], [-7.461, 10.272, -13.566], [-3.795, 5.583, -13.363], [-1.9, 2.824, -11.636], [-9.704, 8.088, -11.611], [0.042, 4.151, -11.583], [-3.867, 4.138, -11.539], [-1.948, 8.192, -11.491], [-7.679, 4.129, -11.516], [-5.756, 8.215, -11.432], [-7.767, 9.438, -11.461], [-1.918, 1.418, -9.697], [-9.658, 6.778, -9.649], [-1.894, 6.794, -9.616], [-5.745, 6.805, -9.585], [0.048, 5.463, -9.628], [-7.686, 5.486, -9.614], [-7.744, 10.906, -9.609], [-3.826, 5.448, -9.584], [-9.642, 8.159, -7.714], [-1.909, 2.73, -7.723], [-1.918, 8.178, -7.695], [-5.773, 8.2, -7.682], [0.016, 4.094, -7.709], [-7.695, 4.098, -7.703], [-7.723, 9.529, -7.699], [-3.84, 4.078, -7.683], [-7.704, 5.456, -5.772], [-5.778, 6.815, -5.775], [-3.848, 5.456, -5.767], [-1.92, 6.809, -5.777], [-0.003, -0.0, -5.773], [-9.636, 6.808, -5.783], [0.012, 5.454, -5.777], [-1.918, 1.369, -5.792], [-5.781, 8.175, -3.854], [-7.708, 4.088, -3.854], [-5.781, 2.725, -3.854], [-3.854, 4.088, -3.854], [1.927, 2.725, -3.854], [-7.708, 9.538, -3.854], [-1.927, 2.725, -3.854], [0.0, 4.088, -3.854], [-7.708, 5.45, -1.927], [-5.781, 6.812, -1.927], [-3.854, 5.45, -1.927], [-1.927, 6.812, -1.927], [0.0, 0.0, -1.927], [-9.634, 6.812, -1.927], [0.0, 5.45, -1.927], [-1.927, 1.362, -1.927], [-5.781, 8.175, 0.0], [-7.708, 4.088, 0.0], [-1.927, 8.175, 0.0], [-3.854, 4.088, 0.0], [1.927, 2.725, 0.0], [-7.708, 9.538, 0.0], [-1.927, 2.725, 0.0], [0.0, 4.088, 0.0], [-7.708, 5.45, 1.927], [-5.781, 6.812, 1.927], [-3.854, 5.45, 1.927], [-1.927, 6.812, 1.927], [0.0, 0.0, 1.927], [-9.634, 6.812, 1.927], [0.0, 5.45, 1.927], [-1.927, 1.362, 1.927], [-5.781, 8.175, 3.854], [-7.708, 4.088, 3.854], [-5.781, 2.725, 3.854], [-3.854, 4.088, 3.854], [1.927, 2.725, 3.854], [-7.708, 9.538, 3.854], [-1.927, 2.725, 3.854], [0.0, 4.088, 3.854], [-7.717, 5.445, 5.774], [-5.788, 6.801, 5.781], [-3.856, 5.45, 5.777], [-1.93, 6.811, 5.776], [0.004, -0.0, 5.779], [-9.634, 6.813, 5.788], [-0.002, 5.452, 5.77], [-1.928, 1.355, 5.776], [-0.002, 4.073, 7.684], [-7.736, 4.063, 7.691], [-3.853, 4.087, 7.707], [-7.703, 9.532, 7.708], [-1.93, 8.186, 7.69], [-1.93, 2.717, 7.697], [-9.632, 8.174, 7.718], [-5.802, 8.145, 7.716], [0.007, 5.436, 9.59], [-7.766, 5.435, 9.598], [-3.85, 5.474, 9.618], [-7.677, 10.897, 9.628], [-1.912, 6.8, 9.602], [-1.911, 1.328, 9.616], [-5.827, 6.758, 9.648], [-9.642, 6.85, 9.681], [-7.807, 3.97, 11.458], [-1.931, 8.211, 11.457], [-3.845, 4.112, 11.522], [-1.966, 2.724, 11.491], [-0.027, 4.113, 11.538], [-7.684, 9.572, 11.577], [-9.62, 8.244, 11.619], [-5.874, 8.051, 11.621], [0.054, 5.564, 13.35], [-7.701, 4.918, 13.525], [-5.983, 6.626, 13.539], [-7.667, 10.788, 13.576], [-9.578, 6.938, 13.574], [-1.788, 1.489, 13.567], [-1.516, 7.345, 13.583], [-3.586, 4.603, 13.802], [-7.676, 6.867, 15.494], [-1.7, 5.712, 15.564], [-5.078, 3.235, 15.684], [1.325, 5.202, 15.728], [-4.704, 6.258, 15.72], [-2.085, 2.701, 15.805], [0.954, 2.053, 15.862], [-4.225, 9.349, 16.028], [-7.27, 9.912, 16.069], [-6.004, 8.148, 16.151], [-8.951, 8.722, 16.157], [-0.361, 3.881, 16.154], [-3.013, 7.516, 16.184], [0.028, 6.929, 16.195], [-6.346, 5.087, 16.226], [-9.353, 5.702, 16.257], [-0.813, 0.9, 16.296], [-3.374, 4.491, 16.317], [1.321, 5.102, 18.063], [-1.672, 5.712, 18.11], [-2.109, 2.688, 18.111], [-4.687, 6.336, 18.125], [0.898, 2.086, 18.119], [-5.108, 3.286, 18.129], [-7.665, 6.922, 18.153], [-4.24, 9.342, 18.147], [-7.242, 9.968, 18.18], [-0.399, 3.913, 18.394], [0.019, 6.928, 18.413], [-2.952, 7.506, 18.423], [-5.978, 8.119, 18.43], [-8.955, 8.736, 18.445], [-6.362, 5.109, 18.451], [-3.387, 4.506, 18.449], [-9.357, 5.735, 18.458], [-0.839, 0.888, 18.468], [0.889, 2.086, 20.318], [-7.25, 9.953, 20.33], [-7.671, 6.924, 20.343], [-2.109, 2.689, 20.313], [1.308, 5.111, 20.306], [-5.103, 3.284, 20.324], [-1.674, 5.714, 20.318], [-4.242, 9.348, 20.318], [-4.674, 6.318, 20.328], [-9.388, 5.713, 21.848], [-5.956, 8.137, 21.846], [-6.386, 5.105, 21.848], [-0.828, 0.872, 21.837], [-8.963, 8.743, 21.846], [0.035, 6.923, 21.839], [-0.394, 3.898, 21.837], [-2.96, 7.529, 21.842], [-3.388, 4.5, 21.84], [0.892, 2.082, 23.69], [-7.243, 9.956, 23.692], [-7.67, 6.926, 23.692], [-2.104, 2.687, 23.691], [1.321, 5.11, 23.687], [-5.099, 3.293, 23.692], [-1.675, 5.715, 23.691], [-4.243, 9.348, 23.692], [-4.671, 6.319, 23.692], [-9.383, 5.715, 24.042], [-5.958, 8.137, 24.04], [-6.384, 5.109, 24.043], [-0.821, 0.87, 24.038], [-8.956, 8.742, 24.04], [0.037, 6.926, 24.039], [-0.392, 3.898, 24.038], [-2.958, 7.53, 24.04], [-3.387, 4.503, 24.042], [0.892, 2.082, 25.976], [-7.244, 9.956, 25.974], [-7.672, 6.928, 25.975], [-2.104, 2.688, 25.982], [1.32, 5.111, 25.979], [-5.1, 3.293, 25.978], [-1.676, 5.716, 25.981], [-4.244, 9.349, 25.974], [-4.672, 6.321, 25.978], [-9.384, 5.716, 26.32], [-5.957, 8.138, 26.317], [-6.385, 5.11, 26.319], [-0.822, 0.872, 26.322], [-8.958, 8.746, 26.318], [0.037, 6.926, 26.322], [-0.392, 3.9, 26.324], [-2.96, 7.533, 26.32], [-3.389, 4.504, 26.323], [0.885, 2.085, 28.171], [-7.249, 9.952, 28.168], [-7.669, 6.928, 28.17], [-2.108, 2.689, 28.184], [1.312, 5.111, 28.181], [-5.103, 3.29, 28.18], [-1.68, 5.713, 28.18], [-4.247, 9.344, 28.169], [-4.674, 6.319, 28.176], [-9.385, 5.713, 29.667], [-5.956, 8.136, 29.696], [-6.387, 5.107, 29.684], [-0.824, 0.874, 29.696], [-8.962, 8.743, 29.684], [0.03, 6.928, 29.705], [-0.406, 3.901, 29.715], [-2.964, 7.523, 29.692], [-3.388, 4.504, 29.7]]}, "structure_relaxed_in_r2scan": {"lattice_angstrom": [[3.854, 5.45, 0.0], [-11.561, 5.45, 0.0], [2.149, -1.254, 49.993]], "species": ["Ta", "Ta", "Ta", "Ta", "Ta", "Ta", "Ta", "Ta", "Ta", "N", "N", "N", "N", "N", "N", "N", "N", "N", "N", "N", "N", "N", "N", "N", "N", "N", "N", "Ta", "Ta", "Ta", "Ta", "Ta", "Ta", "Ta", "Ta", "Ta", "Ga", "P", "P", "P", "P", "Ga", "Ga", "Ga", "Ga", "Ga", "P", "P", "Ga", "P", "Ga", "P", "P", "P", "P", "P", "Ga", "Ga", "Ga", "Ga", "Ga", "Ga", "Ga", "Ga", "P", "P", "P", "P", "Ga", "P", "Ga", "P", "Ga", "P", "Ga", "P", "Ga", "P", "Ga", "P", "Ga", "P", "Ga", "P", "Ga", "P", "Ga", "P", "Ga", "P", "Ga", "P", "Ga", "P", "Ga", "P", "Ga", "P", "Ga", "P", "Ga", "P", "Ga", "P", "Ga", "P", "Ga", "P", "Ga", "P", "Ga", "P", "Ga", "P", "Ga", "P", "Ga", "P", "Ga", "P", "Ga", "P", "Ga", "P", "P", "P", "P", "P", "Ga", "Ga", "Ga", "Ga", "Ga", "Ga", "Ga", "Ga", "P", "P", "P", "P", "P", "Ga", "P", "Ga", "P", "P", "Ga", "Ga", "Ga", "Ga", "P", "Ga", "P", "P", "P", "Ga", "Ta", "Ta", "Ta", "Ta", "Ta", "Ta", "Ta", "Ta", "Ta", "N", "N", "N", "N", "N", "N", "N", "N", "N", "N", "N", "N", "N", "N", "N", "N", "N", "N", "Ta", "Ta", "Ta", "Ta", "Ta", "Ta", "Ta", "Ta", "Ta", "Mo", "Mo", "Mo", "Mo", "Mo", "Mo", "Mo", "Mo", "Mo", "Mo", "Mo", "Mo", "Mo", "Mo", "Mo", "Mo", "Mo", "Mo", "Ta", "Ta", "Ta", "Ta", "Ta", "Ta", "Ta", "Ta", "Ta", "N", "N", "N", "N", "N", "N", "N", "N", "N", "N", "N", "N", "N", "N", "N", "N", "N", "N", "Ta", "Ta", "Ta", "Ta", "Ta", "Ta", "Ta", "Ta", "Ta", "Mo", "Mo", "Mo", "Mo", "Mo", "Mo", "Mo", "Mo", "Mo", "Mo", "Mo", "Mo", "Mo", "Mo", "Mo", "Mo", "Mo", "Mo"], "cartesian_positions_angstrom": [[-0.879, 6.421, -18.446], [-10.256, 5.198, -18.412], [2.211, 5.772, -18.427], [-7.239, 4.521, -18.438], [-1.234, 3.303, -18.388], [1.715, 2.726, -18.384], [-6.805, 7.54, -18.408], [-3.842, 6.978, -18.391], [-4.292, 3.984, -18.374], [0.45, 4.594, -18.194], [-8.095, 9.366, -18.149], [0.032, 1.524, -18.068], [-5.134, 8.796, -18.09], [-2.984, 2.133, -18.118], [-8.537, 6.378, -18.093], [-2.124, 8.182, -18.082], [-5.549, 5.773, -18.069], [-2.534, 5.141, -18.062], [-7.247, 4.524, -16.331], [-0.839, 6.409, -16.274], [2.204, 5.734, -16.235], [-10.236, 5.146, -16.21], [-3.819, 6.97, -16.149], [-6.887, 7.565, -16.166], [-1.257, 3.356, -16.132], [-4.248, 3.938, -16.146], [1.692, 2.784, -16.143], [0.421, 4.548, -16.081], [-8.072, 9.4, -15.996], [-2.95, 2.128, -15.914], [-2.161, 8.273, -15.731], [-8.512, 6.231, -15.751], [-2.54, 5.246, -15.759], [-5.098, 8.76, -15.674], [-5.613, 5.768, -15.619], [-0.016, 1.496, -15.543], [-7.377, 4.593, -13.833], [-1.848, 1.666, -13.669], [-1.756, 6.945, -13.59], [-5.443, 7.293, -13.62], [-9.855, 6.742, -13.621], [0.161, 5.43, -13.562], [-7.399, 10.289, -13.56], [-3.833, 5.54, -13.398], [-1.886, 2.852, -11.638], [-9.698, 8.093, -11.636], [0.061, 4.169, -11.569], [-3.873, 4.125, -11.541], [-1.952, 8.16, -11.515], [-7.688, 4.094, -11.543], [-5.765, 8.173, -11.474], [-7.758, 9.42, -11.464], [-1.895, 1.427, -9.698], [-9.651, 6.779, -9.667], [-1.893, 6.786, -9.614], [-5.752, 6.791, -9.594], [0.064, 5.475, -9.624], [-7.689, 5.468, -9.641], [-7.732, 10.894, -9.625], [-3.831, 5.437, -9.591], [-9.634, 8.153, -7.73], [-1.898, 2.734, -7.729], [-1.92, 8.174, -7.704], [-5.775, 8.187, -7.698], [0.03, 4.1, -7.709], [-7.698, 4.094, -7.716], [-7.716, 9.53, -7.704], [-3.838, 4.075, -7.684], [-7.704, 5.449, -5.783], [-5.777, 6.816, -5.778], [-3.849, 5.452, -5.773], [-1.92, 6.812, -5.779], [-0.001, -0.006, -5.78], [-9.633, 6.808, -5.788], [0.013, 5.452, -5.78], [-1.915, 1.371, -5.793], [-5.781, 8.175, -3.854], [-7.708, 4.088, -3.854], [-5.781, 2.725, -3.854], [-3.854, 4.088, -3.854], [1.927, 2.725, -3.854], [-7.708, 9.538, -3.854], [-1.927, 2.725, -3.854], [0.0, 4.088, -3.854], [-7.708, 5.45, -1.927], [-5.781, 6.812, -1.927], [-3.854, 5.45, -1.927], [-1.927, 6.812, -1.927], [0.0, 0.0, -1.927], [-9.634, 6.812, -1.927], [0.0, 5.45, -1.927], [-1.927, 1.362, -1.927], [-5.781, 8.175, 0.0], [-7.708, 4.088, 0.0], [-1.927, 8.175, 0.0], [-3.854, 4.088, 0.0], [1.927, 2.725, 0.0], [-7.708, 9.538, 0.0], [-1.927, 2.725, 0.0], [0.0, 4.088, 0.0], [-7.708, 5.45, 1.927], [-5.781, 6.812, 1.927], [-3.854, 5.45, 1.927], [-1.927, 6.812, 1.927], [0.0, 0.0, 1.927], [-9.634, 6.812, 1.927], [0.0, 5.45, 1.927], [-1.927, 1.362, 1.927], [-5.781, 8.175, 3.854], [-7.708, 4.088, 3.854], [-5.781, 2.725, 3.854], [-3.854, 4.088, 3.854], [1.927, 2.725, 3.854], [-7.708, 9.538, 3.854], [-1.927, 2.725, 3.854], [0.0, 4.088, 3.854], [-7.711, 5.441, 5.78], [-5.782, 6.804, 5.788], [-3.852, 5.445, 5.786], [-1.926, 6.815, 5.782], [0.01, 0.0, 5.78], [-9.626, 6.819, 5.792], [0.001, 5.45, 5.775], [-1.923, 1.36, 5.78], [0.008, 4.075, 7.688], [-7.721, 4.071, 7.7], [-3.848, 4.091, 7.721], [-7.681, 9.543, 7.707], [-1.924, 8.181, 7.706], [-1.925, 2.719, 7.707], [-9.613, 8.183, 7.727], [-5.785, 8.143, 7.733], [0.011, 5.433, 9.6], [-7.742, 5.431, 9.618], [-3.84, 5.462, 9.647], [-7.651, 10.916, 9.621], [-1.908, 6.796, 9.615], [-1.9, 1.325, 9.614], [-5.807, 6.767, 9.67], [-9.61, 6.866, 9.689], [-7.782, 3.966, 11.466], [-1.923, 8.182, 11.504], [-3.835, 4.084, 11.549], [-1.956, 2.692, 11.519], [-0.023, 4.106, 11.544], [-7.654, 9.604, 11.564], [-9.594, 8.282, 11.63], [-5.857, 8.071, 11.646], [0.015, 5.51, 13.406], [-7.631, 4.948, 13.534], [-6.016, 6.706, 13.622], [-7.57, 10.844, 13.566], [-9.519, 7.052, 13.64], [-1.755, 1.477, 13.594], [-1.582, 7.284, 13.637], [-3.524, 4.563, 13.839], [-7.715, 6.942, 15.566], [-1.751, 5.73, 15.632], [-5.067, 3.265, 15.697], [1.314, 5.203, 15.761], [-4.656, 6.188, 15.739], [-2.149, 2.784, 15.745], [0.912, 2.091, 15.888], [-4.222, 9.37, 16.019], [-7.276, 9.952, 16.07], [-6.0, 8.193, 16.151], [-8.966, 8.771, 16.133], [-0.388, 3.899, 16.147], [-3.034, 7.539, 16.163], [0.043, 6.929, 16.156], [-6.371, 5.091, 16.197], [-9.357, 5.706, 16.234], [-0.832, 0.915, 16.276], [-3.382, 4.492, 16.338], [1.324, 5.106, 18.066], [-1.685, 5.733, 18.073], [-2.119, 2.693, 18.086], [-4.678, 6.339, 18.092], [0.875, 2.094, 18.106], [-5.124, 3.303, 18.094], [-7.671, 6.934, 18.063], [-4.241, 9.336, 18.159], [-7.247, 9.997, 18.19], [-0.426, 3.935, 18.377], [0.02, 6.936, 18.401], [-2.95, 7.504, 18.404], [-5.984, 8.13, 18.389], [-8.944, 8.721, 18.391], [-6.39, 5.152, 18.408], [-3.382, 4.49, 18.445], [-9.353, 5.744, 18.43], [-0.866, 0.925, 18.445], [0.889, 2.101, 20.292], [-7.256, 9.974, 20.305], [-7.678, 6.944, 20.3], [-2.111, 2.695, 20.305], [1.311, 5.112, 20.283], [-5.119, 3.306, 20.302], [-1.677, 5.728, 20.3], [-4.252, 9.36, 20.3], [-4.681, 6.333, 20.304], [-9.388, 5.731, 21.834], [-5.966, 8.145, 21.834], [-6.394, 5.123, 21.834], [-0.832, 0.884, 21.832], [-8.965, 8.755, 21.834], [0.028, 6.934, 21.831], [-0.398, 3.913, 21.829], [-2.965, 7.544, 21.831], [-3.396, 4.514, 21.828], [0.891, 2.086, 23.69], [-7.25, 9.968, 23.693], [-7.682, 6.945, 23.693], [-2.116, 2.705, 23.688], [1.315, 5.12, 23.686], [-5.105, 3.301, 23.692], [-1.686, 5.73, 23.692], [-4.254, 9.362, 23.687], [-4.674, 6.325, 23.687], [-9.387, 5.724, 24.035], [-5.961, 8.145, 24.032], [-6.393, 5.122, 24.034], [-0.831, 0.887, 24.034], [-8.965, 8.758, 24.033], [0.032, 6.934, 24.033], [-0.397, 3.907, 24.03], [-2.97, 7.547, 24.032], [-3.395, 4.515, 24.035], [0.89, 2.088, 25.96], [-7.247, 9.963, 25.959], [-7.68, 6.942, 25.962], [-2.115, 2.704, 25.962], [1.313, 5.122, 25.958], [-5.104, 3.299, 25.962], [-1.684, 5.727, 25.963], [-4.254, 9.363, 25.959], [-4.676, 6.329, 25.96], [-9.388, 5.724, 26.305], [-5.958, 8.14, 26.303], [-6.391, 5.119, 26.301], [-0.831, 0.886, 26.302], [-8.968, 8.764, 26.304], [0.035, 6.93, 26.306], [-0.394, 3.904, 26.301], [-2.973, 7.551, 26.304], [-3.398, 4.518, 26.309], [0.885, 2.09, 28.158], [-7.246, 9.968, 28.157], [-7.678, 6.935, 28.159], [-2.11, 2.702, 28.165], [1.309, 5.121, 28.162], [-5.107, 3.301, 28.165], [-1.684, 5.724, 28.162], [-4.252, 9.36, 28.161], [-4.676, 6.329, 28.163], [-9.389, 5.73, 29.691], [-5.962, 8.143, 29.695], [-6.392, 5.119, 29.691], [-0.822, 0.887, 29.704], [-8.968, 8.763, 29.69], [0.032, 6.93, 29.689], [-0.401, 3.897, 29.714], [-2.977, 7.543, 29.692], [-3.389, 4.514, 29.696]]}}, {"contact_face": "(001)", "contact_strains_percent": [4.2, -3.3], "area_angstrom2": 105.0, "formula": "Ga75Mo44N66P75Ta64", "electron_barrier_eV": 1.31, "hole_barrier_eV": 0.93, "interface_energy_J_per_m2": 0.52, "k_mesh": [4, 2, 1], "largest_force_eV_per_angstrom": 0.12, "relaxation_settled": true, "thickest_mixed_layer_angstrom": 0.0, "contact_atoms": 174, "contact_atoms_over_3.6_angstrom_from_the_semiconductors": 132, "structure_from_the_learned_potential": {"lattice_angstrom": [[-7.707, 5.45, 0.0], [-3.854, -10.9, 0.0], [-0.736, 3.695, 49.843]], "species": ["Ta", "Ta", "Ta", "Ta", "Ta", "Ta", "Ta", "Ta", "Ta", "Ta", "Ta", "N", "N", "N", "N", "N", "N", "N", "N", "N", "N", "N", "N", "N", "N", "N", "N", "N", "N", "N", "N", "Ta", "N", "Ta", "N", "Ta", "Ta", "Ta", "Ta", "Ta", "Ta", "Ta", "Ta", "P", "P", "P", "Ga", "P", "Ga", "Ga", "P", "Ga", "Ga", "Ga", "Ga", "Ga", "P", "Ga", "P", "Ga", "P", "P", "P", "P", "P", "P", "P", "P", "Ga", "Ga", "Ga", "Ga", "Ga", "Ga", "Ga", "Ga", "Ga", "Ga", "P", "P", "P", "P", "P", "Ga", "P", "Ga", "P", "Ga", "P", "Ga", "P", "Ga", "P", "Ga", "P", "Ga", "P", "Ga", "P", "Ga", "P", "Ga", "P", "Ga", "P", "Ga", "P", "Ga", "P", "Ga", "P", "Ga", "P", "Ga", "P", "Ga", "P", "Ga", "P", "Ga", "P", "Ga", "P", "Ga", "P", "Ga", "P", "Ga", "P", "Ga", "P", "Ga", "P", "Ga", "P", "Ga", "P", "Ga", "P", "Ga", "P", "Ga", "P", "Ga", "P", "Ga", "P", "Ga", "P", "Ga", "P", "Ga", "P", "P", "P", "P", "P", "P", "Ga", "Ga", "Ga", "Ga", "Ga", "Ga", "Ga", "Ga", "Ga", "Ga", "P", "P", "P", "P", "P", "P", "P", "P", "Ga", "P", "Ga", "P", "Ga", "Ga", "Ga", "Ga", "Ga", "P", "Ga", "Ga", "P", "Ga", "P", "P", "P", "Ta", "Ta", "Ta", "Ta", "Ta", "Ta", "Ta", "Ta", "N", "Ta", "N", "Ta", "N", "N", "N", "N", "N", "N", "N", "N", "N", "N", "N", "N", "N", "N", "N", "N", "N", "N", "N", "N", "Ta", "Ta", "Ta", "Ta", "Ta", "Ta", "Ta", "Ta", "Ta", "Ta", "Ta", "Mo", "Mo", "Mo", "Mo", "Mo", "Mo", "Mo", "Mo", "Mo", "Mo", "Mo", "Mo", "Mo", "Mo", "Mo", "Mo", "Mo", "Mo", "Mo", "Mo", "Mo", "Mo", "Ta", "Ta", "Ta", "Ta", "Ta", "Ta", "Ta", "Ta", "Ta", "Ta", "Ta", "N", "N", "N", "N", "N", "N", "N", "N", "N", "N", "N", "N", "N", "N", "N", "N", "N", "N", "N", "N", "N", "N", "Ta", "Ta", "Ta", "Ta", "Ta", "Ta", "Ta", "Ta", "Ta", "Ta", "Ta", "Mo", "Mo", "Mo", "Mo", "Mo", "Mo", "Mo", "Mo", "Mo", "Mo", "Mo", "Mo", "Mo", "Mo", "Mo", "Mo", "Mo", "Mo", "Mo", "Mo", "Mo", "Mo"], "cartesian_positions_angstrom": [[-2.82, 0.102, -18.435], [-4.586, 2.601, -18.438], [-4.208, -8.776, -18.431], [-5.976, -6.377, -18.415], [-10.182, -5.852, -18.414], [-3.527, -4.232, -18.38], [-1.064, -2.312, -18.376], [-7.709, -3.746, -18.381], [-5.297, -1.777, -18.376], [-9.426, -1.351, -18.336], [-7.066, 0.642, -18.335], [-8.062, -6.042, -18.187], [-7.363, -1.559, -18.163], [-9.824, -3.583, -18.102], [-3.854, -6.498, -18.086], [-6.326, -8.57, -18.111], [-5.642, -4.09, -18.09], [-0.701, -0.074, -18.097], [-6.668, 2.883, -18.068], [-3.174, -2.061, -18.066], [-4.939, 0.402, -18.064], [-9.164, 0.878, -18.027], [-2.813, 0.116, -16.27], [-10.152, -5.816, -16.215], [-7.714, -3.961, -16.204], [-7.083, 0.824, -16.196], [-1.018, -2.211, -16.194], [-3.598, -4.206, -16.181], [-4.59, 2.58, -16.162], [-4.153, -8.762, -16.149], [-6.041, -6.454, -16.116], [-8.099, -6.245, -16.105], [-5.235, -1.742, -16.087], [-4.044, -6.702, -16.037], [-9.5, -1.41, -16.038], [-5.614, -3.635, -15.993], [-9.645, -3.413, -15.979], [-6.313, -8.647, -15.895], [-4.991, 0.408, -15.849], [-0.719, -0.049, -15.81], [-9.215, 0.61, -15.762], [-6.722, 2.898, -15.744], [-3.053, -2.034, -15.681], [-2.344, -3.553, -13.663], [-5.989, 1.535, -13.617], [-1.958, 1.342, -13.577], [-3.857, -5.469, -13.584], [-5.848, -4.136, -13.519], [-7.865, 0.103, -13.523], [-3.656, -0.298, -13.508], [-9.645, -4.035, -13.479], [-7.783, -5.55, -13.491], [-7.535, 5.258, -13.359], [-5.798, -2.713, -11.639], [-5.695, -8.164, -11.596], [-9.632, -2.683, -11.573], [-7.722, -1.306, -11.592], [-5.708, 2.686, -11.551], [-3.815, -6.753, -11.585], [-1.922, -2.671, -11.508], [-7.663, -6.856, -11.543], [-3.883, -1.344, -11.461], [-7.659, 4.048, -11.419], [-5.796, -4.066, -9.672], [-1.898, 1.368, -9.656], [-9.609, -4.074, -9.648], [-1.928, -4.1, -9.643], [-5.775, 1.352, -9.62], [-3.874, -5.439, -9.638], [-7.696, -5.463, -9.632], [-7.701, -0.003, -9.628], [-3.843, 0.027, -9.57], [-7.675, 5.475, -9.558], [-5.778, -2.726, -7.723], [-9.626, -2.722, -7.714], [-1.918, -2.727, -7.709], [-5.77, -8.169, -7.719], [-5.773, 2.733, -7.701], [-3.849, -6.807, -7.713], [-7.701, -1.363, -7.705], [-7.699, -6.813, -7.701], [-3.843, -1.37, -7.685], [-7.7, 4.087, -7.67], [-3.847, 0.003, -5.768], [-5.778, -4.085, -5.789], [-7.704, -5.446, -5.776], [-5.774, 1.361, -5.782], [0.003, 0.011, -5.761], [-1.924, -4.092, -5.784], [-3.853, -5.45, -5.78], [-5.778, -9.532, -5.788], [-7.701, 0.003, -5.777], [-9.631, -4.083, -5.784], [-5.781, -8.175, -3.854], [-3.854, -1.362, -3.854], [-5.781, -2.725, -3.854], [-7.708, -6.812, -3.854], [-9.634, -2.725, -3.854], [-7.708, 4.088, -3.854], [-1.927, -2.725, -3.854], [-3.854, -6.812, -3.854], [-5.781, 2.725, -3.854], [-7.708, -1.362, -3.854], [-3.854, -5.45, -1.927], [-5.781, -9.538, -1.927], [-3.854, 0.0, -1.927], [-5.781, -4.088, -1.927], [-7.708, 0.0, -1.927], [-9.634, -4.088, -1.927], [-3.854, -10.9, -1.927], [-1.927, -4.088, -1.927], [-7.708, -5.45, -1.927], [-5.781, 1.362, -1.927], [-1.927, -2.725, 0.0], [-3.854, -6.812, 0.0], [-5.781, -8.175, 0.0], [-3.854, -1.362, 0.0], [-5.781, 2.725, 0.0], [-7.708, -1.362, 0.0], [-9.634, -2.725, 0.0], [-7.708, 4.088, 0.0], [-5.781, -2.725, 0.0], [-7.708, -6.812, 0.0], [-3.854, -10.9, 1.927], [-1.927, -4.088, 1.927], [-3.854, -5.45, 1.927], [-5.781, -9.538, 1.927], [-7.708, -5.45, 1.927], [-5.781, 1.362, 1.927], [-7.708, 0.0, 1.927], [-9.634, -4.088, 1.927], [-3.854, 0.0, 1.927], [-5.781, -4.088, 1.927], [-9.634, -2.725, 3.854], [-7.708, 4.088, 3.854], [-1.927, -2.725, 3.854], [-3.854, -6.812, 3.854], [-5.781, -2.725, 3.854], [-7.708, -6.812, 3.854], [-5.781, 2.725, 3.854], [-7.708, -1.362, 3.854], [-5.781, -8.175, 3.854], [-3.854, -1.362, 3.854], [-7.712, 0.006, 5.763], [-9.638, -4.096, 5.783], [-3.86, -10.904, 5.783], [-1.931, -4.087, 5.787], [-3.857, -0.0, 5.779], [-5.781, -4.093, 5.78], [-7.709, -5.452, 5.78], [-5.784, 1.363, 5.782], [-3.854, -5.452, 5.771], [-5.785, -9.54, 5.788], [-7.713, -1.372, 7.669], [-3.856, -6.829, 7.684], [-3.859, -1.372, 7.7], [-7.715, -6.822, 7.705], [-7.716, 4.083, 7.712], [-5.786, -2.726, 7.702], [-1.93, -2.729, 7.72], [-9.638, -2.737, 7.711], [-5.785, 2.718, 7.716], [-5.791, -8.185, 7.724], [-7.694, 0.011, 9.559], [-3.861, -5.439, 9.573], [-3.86, -0.028, 9.635], [-7.722, -5.468, 9.631], [-7.748, 5.448, 9.639], [-5.794, -4.115, 9.615], [-9.656, -4.113, 9.643], [-1.918, -4.096, 9.655], [-5.774, 1.362, 9.647], [-1.963, 1.372, 9.671], [-7.684, -1.425, 11.414], [-3.911, -6.811, 11.464], [-3.832, -1.427, 11.542], [-9.657, -2.688, 11.51], [-7.694, 4.129, 11.582], [-5.73, -2.782, 11.545], [-7.749, -6.774, 11.593], [-5.804, 2.747, 11.575], [-1.863, -2.736, 11.601], [-5.824, -8.182, 11.643], [-7.554, -0.229, 13.359], [-3.966, -0.128, 13.493], [-5.824, 1.392, 13.475], [-3.69, -5.761, 13.507], [-7.898, -5.356, 13.516], [-2.028, 1.285, 13.512], [-7.742, 5.405, 13.583], [-1.984, -4.138, 13.578], [-6.018, -3.933, 13.613], [-10.097, -3.569, 13.66], [-3.09, -7.511, 15.682], [-6.74, -2.57, 15.738], [-9.246, -4.852, 15.756], [-8.459, -0.091, 15.802], [-5.026, -5.068, 15.842], [-2.485, -3.216, 15.896], [-5.845, 2.021, 15.977], [-5.658, -9.116, 15.986], [-5.677, 4.02, 16.033], [-7.921, 4.189, 16.037], [-5.271, -7.222, 16.084], [-4.277, -0.812, 16.105], [-2.22, -1.033, 16.117], [-8.039, 2.108, 16.146], [-4.614, -2.899, 16.157], [-3.644, -9.698, 16.18], [-8.758, -2.247, 16.191], [-7.109, -4.656, 16.191], [-3.9, 1.452, 16.202], [-6.337, -0.394, 16.215], [-2.845, -5.36, 16.265], [-9.199, -4.597, 18.023], [-4.97, -5.072, 18.06], [-3.208, -7.54, 18.064], [-6.7, -2.594, 18.068], [-8.443, -0.101, 18.095], [-1.824, 1.334, 18.092], [-2.505, -3.147, 18.112], [-7.742, 4.376, 18.091], [-6.004, 1.841, 18.102], [-7.398, -7.038, 18.163], [-4.243, -0.622, 18.187], [-7.099, -4.833, 18.324], [-5.606, 4.077, 18.328], [-5.332, -7.253, 18.369], [-3.891, 1.675, 18.374], [-8.805, -2.34, 18.369], [-3.565, -9.712, 18.374], [-6.364, -0.423, 18.41], [-2.158, -0.949, 18.412], [-8.095, 2.101, 18.427], [-4.619, -2.873, 18.433], [-2.854, -5.371, 18.428], [-6.726, -2.617, 20.269], [-9.163, -4.583, 20.239], [-7.412, -7.052, 20.315], [-6.003, 1.864, 20.264], [-8.466, -0.136, 20.282], [-3.205, -7.561, 20.266], [-7.752, 4.345, 20.25], [-2.507, -3.112, 20.285], [-4.972, -5.086, 20.264], [-1.803, 1.371, 20.255], [-4.259, -0.615, 20.292], [-7.07, -4.834, 21.776], [-5.667, 4.091, 21.779], [-3.905, 1.614, 21.783], [-6.365, -0.377, 21.783], [-8.818, -2.364, 21.774], [-3.555, -9.787, 21.763], [-8.108, 2.105, 21.78], [-2.863, -5.335, 21.778], [-5.305, -7.308, 21.782], [-2.148, -0.867, 21.78], [-4.616, -2.86, 21.782], [-6.708, -2.601, 23.616], [-9.163, -4.578, 23.616], [-7.41, -7.059, 23.62], [-6.008, 1.859, 23.618], [-8.459, -0.122, 23.616], [-3.206, -7.555, 23.614], [-7.76, 4.338, 23.613], [-2.504, -3.095, 23.614], [-4.956, -5.074, 23.618], [-1.802, 1.363, 23.616], [-4.254, -0.616, 23.617], [-7.06, -4.831, 23.959], [-5.658, 4.09, 23.959], [-3.905, 1.612, 23.964], [-6.356, -0.371, 23.963], [-8.81, -2.349, 23.958], [-3.557, -9.784, 23.953], [-8.11, 2.109, 23.961], [-2.854, -5.323, 23.959], [-5.308, -7.306, 23.962], [-2.155, -0.866, 23.962], [-4.604, -2.841, 23.963], [-6.71, -2.6, 25.882], [-9.161, -4.575, 25.88], [-7.41, -7.056, 25.883], [-6.01, 1.862, 25.883], [-8.461, -0.12, 25.882], [-3.206, -7.554, 25.881], [-7.761, 4.338, 25.884], [-2.506, -3.094, 25.886], [-4.958, -5.074, 25.883], [-1.804, 1.367, 25.884], [-4.257, -0.615, 25.892], [-7.06, -4.827, 26.224], [-5.659, 4.093, 26.219], [-3.907, 1.613, 26.222], [-6.358, -0.37, 26.222], [-8.811, -2.348, 26.22], [-3.557, -9.783, 26.222], [-8.112, 2.109, 26.218], [-2.857, -5.323, 26.22], [-5.308, -7.304, 26.221], [-2.157, -0.862, 26.221], [-4.608, -2.844, 26.224], [-6.703, -2.597, 28.065], [-9.171, -4.589, 28.061], [-7.418, -7.064, 28.065], [-6.006, 1.861, 28.061], [-8.459, -0.118, 28.061], [-3.212, -7.557, 28.061], [-7.771, 4.335, 28.067], [-2.515, -3.09, 28.065], [-4.956, -5.076, 28.064], [-1.812, 1.357, 28.069], [-4.256, -0.618, 28.081], [-7.063, -4.843, 29.557], [-5.674, 4.085, 29.576], [-3.908, 1.608, 29.574], [-6.358, -0.362, 29.587], [-8.814, -2.346, 29.549], [-3.574, -9.797, 29.572], [-8.114, 2.116, 29.526], [-2.852, -5.319, 29.577], [-5.314, -7.316, 29.561], [-2.159, -0.864, 29.602], [-4.6, -2.836, 29.593]]}, "structure_relaxed_in_r2scan": {"lattice_angstrom": [[-7.707, 5.45, 0.0], [-3.854, -10.9, 0.0], [-0.684, 3.717, 49.867]], "species": ["Ta", "Ta", "Ta", "Ta", "Ta", "Ta", "Ta", "Ta", "Ta", "Ta", "Ta", "N", "N", "N", "N", "N", "N", "N", "N", "N", "N", "N", "N", "N", "N", "N", "N", "N", "N", "N", "N", "Ta", "N", "Ta", "N", "Ta", "Ta", "Ta", "Ta", "Ta", "Ta", "Ta", "Ta", "P", "P", "P", "Ga", "P", "Ga", "Ga", "P", "Ga", "Ga", "Ga", "Ga", "Ga", "P", "Ga", "P", "Ga", "P", "P", "P", "P", "P", "P", "P", "P", "Ga", "Ga", "Ga", "Ga", "Ga", "Ga", "Ga", "Ga", "Ga", "Ga", "P", "P", "P", "P", "P", "Ga", "P", "Ga", "P", "Ga", "P", "Ga", "P", "Ga", "P", "Ga", "P", "Ga", "P", "Ga", "P", "Ga", "P", "Ga", "P", "Ga", "P", "Ga", "P", "Ga", "P", "Ga", "P", "Ga", "P", "Ga", "P", "Ga", "P", "Ga", "P", "Ga", "P", "Ga", "P", "Ga", "P", "Ga", "P", "Ga", "P", "Ga", "P", "Ga", "P", "Ga", "P", "Ga", "P", "Ga", "P", "Ga", "P", "Ga", "P", "Ga", "P", "Ga", "P", "Ga", "P", "Ga", "P", "Ga", "P", "P", "P", "P", "P", "P", "Ga", "Ga", "Ga", "Ga", "Ga", "Ga", "Ga", "Ga", "Ga", "Ga", "P", "P", "P", "P", "P", "P", "P", "P", "Ga", "P", "Ga", "P", "Ga", "Ga", "Ga", "Ga", "Ga", "P", "Ga", "Ga", "P", "Ga", "P", "P", "P", "Ta", "Ta", "Ta", "Ta", "Ta", "Ta", "Ta", "Ta", "N", "Ta", "N", "Ta", "N", "N", "N", "N", "N", "N", "N", "N", "N", "N", "N", "N", "N", "N", "N", "N", "N", "N", "N", "N", "Ta", "Ta", "Ta", "Ta", "Ta", "Ta", "Ta", "Ta", "Ta", "Ta", "Ta", "Mo", "Mo", "Mo", "Mo", "Mo", "Mo", "Mo", "Mo", "Mo", "Mo", "Mo", "Mo", "Mo", "Mo", "Mo", "Mo", "Mo", "Mo", "Mo", "Mo", "Mo", "Mo", "Ta", "Ta", "Ta", "Ta", "Ta", "Ta", "Ta", "Ta", "Ta", "Ta", "Ta", "N", "N", "N", "N", "N", "N", "N", "N", "N", "N", "N", "N", "N", "N", "N", "N", "N", "N", "N", "N", "N", "N", "Ta", "Ta", "Ta", "Ta", "Ta", "Ta", "Ta", "Ta", "Ta", "Ta", "Ta", "Mo", "Mo", "Mo", "Mo", "Mo", "Mo", "Mo", "Mo", "Mo", "Mo", "Mo", "Mo", "Mo", "Mo", "Mo", "Mo", "Mo", "Mo", "Mo", "Mo", "Mo", "Mo"], "cartesian_positions_angstrom": [[-2.887, 0.139, -18.442], [-4.662, 2.641, -18.404], [-4.303, -8.736, -18.38], [-6.062, -6.386, -18.356], [-10.28, -5.849, -18.39], [-3.584, -4.163, -18.385], [-1.12, -2.292, -18.381], [-7.762, -3.651, -18.338], [-5.369, -1.776, -18.356], [-9.471, -1.31, -18.329], [-7.124, 0.691, -18.358], [-8.158, -5.996, -18.239], [-7.414, -1.487, -18.151], [-9.901, -3.554, -18.115], [-3.916, -6.461, -18.17], [-6.423, -8.578, -18.079], [-5.697, -4.065, -18.117], [-0.79, -0.046, -18.076], [-6.736, 2.899, -18.091], [-3.231, -2.024, -18.053], [-4.998, 0.424, -18.076], [-9.225, 0.922, -18.042], [-2.905, 0.13, -16.255], [-10.241, -5.836, -16.212], [-7.808, -3.974, -16.193], [-7.113, 0.9, -16.206], [-1.06, -2.217, -16.196], [-3.675, -4.216, -16.194], [-4.66, 2.621, -16.153], [-4.231, -8.699, -16.149], [-6.108, -6.441, -16.149], [-8.15, -6.157, -16.154], [-5.273, -1.754, -16.076], [-4.021, -6.518, -16.093], [-9.533, -1.347, -16.061], [-5.706, -3.661, -15.994], [-9.778, -3.308, -16.01], [-6.394, -8.648, -15.88], [-5.043, 0.4, -15.822], [-0.829, -0.098, -15.802], [-9.216, 0.684, -15.76], [-6.751, 2.914, -15.669], [-3.107, -2.02, -15.7], [-2.407, -3.564, -13.699], [-6.028, 1.549, -13.635], [-1.868, 1.326, -13.626], [-3.935, -5.494, -13.569], [-5.904, -4.121, -13.514], [-7.902, 0.082, -13.552], [-3.551, -0.313, -13.574], [-9.665, -4.031, -13.507], [-7.821, -5.578, -13.519], [-7.491, 5.201, -13.386], [-5.818, -2.688, -11.64], [-5.727, -8.172, -11.594], [-9.657, -2.689, -11.583], [-7.749, -1.299, -11.614], [-5.733, 2.657, -11.542], [-3.845, -6.762, -11.567], [-1.96, -2.698, -11.542], [-7.698, -6.865, -11.559], [-3.887, -1.334, -11.503], [-7.68, 4.018, -11.43], [-5.806, -4.057, -9.681], [-1.911, 1.362, -9.656], [-9.621, -4.081, -9.66], [-1.939, -4.097, -9.646], [-5.785, 1.339, -9.606], [-3.887, -5.431, -9.633], [-7.7, -5.464, -9.649], [-7.719, -0.006, -9.638], [-3.851, 0.015, -9.595], [-7.687, 5.461, -9.582], [-5.791, -2.724, -7.729], [-9.637, -2.727, -7.723], [-1.928, -2.728, -7.714], [-5.777, -8.168, -7.72], [-5.781, 2.732, -7.699], [-3.856, -6.803, -7.711], [-7.716, -1.362, -7.711], [-7.705, -6.81, -7.71], [-3.853, -1.368, -7.695], [-7.709, 4.086, -7.68], [-3.852, -0.001, -5.776], [-5.785, -4.083, -5.791], [-7.709, -5.45, -5.782], [-5.78, 1.359, -5.778], [-0.001, 0.005, -5.768], [-1.93, -4.09, -5.784], [-3.859, -5.45, -5.781], [-5.781, -9.535, -5.787], [-7.71, -0.0, -5.782], [-9.636, -4.084, -5.785], [-5.781, -8.175, -3.854], [-3.854, -1.362, -3.854], [-5.781, -2.725, -3.854], [-7.708, -6.812, -3.854], [-9.634, -2.725, -3.854], [-7.708, 4.088, -3.854], [-1.927, -2.725, -3.854], [-3.854, -6.812, -3.854], [-5.781, 2.725, -3.854], [-7.708, -1.362, -3.854], [-3.854, -5.45, -1.927], [-5.781, -9.538, -1.927], [-3.854, 0.0, -1.927], [-5.781, -4.088, -1.927], [-7.708, 0.0, -1.927], [-9.634, -4.088, -1.927], [-3.854, -10.9, -1.927], [-1.927, -4.088, -1.927], [-7.708, -5.45, -1.927], [-5.781, 1.362, -1.927], [-1.927, -2.725, 0.0], [-3.854, -6.812, 0.0], [-5.781, -8.175, 0.0], [-3.854, -1.362, 0.0], [-5.781, 2.725, 0.0], [-7.708, -1.362, 0.0], [-9.634, -2.725, 0.0], [-7.708, 4.088, 0.0], [-5.781, -2.725, 0.0], [-7.708, -6.812, 0.0], [-3.854, -10.9, 1.927], [-1.927, -4.088, 1.927], [-3.854, -5.45, 1.927], [-5.781, -9.538, 1.927], [-7.708, -5.45, 1.927], [-5.781, 1.362, 1.927], [-7.708, 0.0, 1.927], [-9.634, -4.088, 1.927], [-3.854, 0.0, 1.927], [-5.781, -4.088, 1.927], [-9.634, -2.725, 3.854], [-7.708, 4.088, 3.854], [-1.927, -2.725, 3.854], [-3.854, -6.812, 3.854], [-5.781, -2.725, 3.854], [-7.708, -6.812, 3.854], [-5.781, 2.725, 3.854], [-7.708, -1.362, 3.854], [-5.781, -8.175, 3.854], [-3.854, -1.362, 3.854], [-7.706, 0.008, 5.767], [-9.635, -4.087, 5.786], [-3.856, -10.899, 5.78], [-1.926, -4.082, 5.789], [-3.852, 0.002, 5.781], [-5.778, -4.089, 5.78], [-7.708, -5.448, 5.781], [-5.779, 1.368, 5.787], [-3.85, -5.449, 5.775], [-5.782, -9.531, 5.792], [-7.704, -1.36, 7.678], [-3.85, -6.816, 7.694], [-3.848, -1.356, 7.71], [-7.712, -6.809, 7.709], [-7.706, 4.1, 7.712], [-5.776, -2.715, 7.7], [-1.919, -2.715, 7.722], [-9.63, -2.724, 7.715], [-5.779, 2.726, 7.724], [-5.787, -8.171, 7.73], [-7.681, 0.013, 9.584], [-3.845, -5.434, 9.595], [-3.84, -0.012, 9.651], [-7.713, -5.454, 9.638], [-7.734, 5.471, 9.634], [-5.779, -4.11, 9.606], [-9.639, -4.095, 9.646], [-1.905, -4.087, 9.658], [-5.761, 1.37, 9.661], [-1.946, 1.395, 9.682], [-7.671, -1.429, 11.432], [-3.878, -6.782, 11.503], [-3.836, -1.412, 11.561], [-9.658, -2.696, 11.543], [-7.691, 4.141, 11.568], [-5.724, -2.791, 11.542], [-7.741, -6.746, 11.615], [-5.795, 2.765, 11.583], [-1.865, -2.719, 11.594], [-5.81, -8.136, 11.642], [-7.485, -0.24, 13.384], [-3.958, -0.126, 13.521], [-5.801, 1.424, 13.508], [-3.539, -5.762, 13.574], [-7.892, -5.364, 13.553], [-2.04, 1.33, 13.516], [-7.778, 5.409, 13.57], [-1.858, -4.12, 13.626], [-6.014, -3.901, 13.635], [-10.104, -3.563, 13.701], [-3.09, -7.467, 15.702], [-6.732, -2.539, 15.669], [-9.202, -4.764, 15.764], [-8.522, -0.103, 15.802], [-5.025, -5.05, 15.825], [-2.523, -3.202, 15.888], [-5.915, 2.146, 16.007], [-5.692, -9.108, 15.995], [-5.661, 4.107, 16.064], [-7.856, 4.386, 16.094], [-5.258, -7.203, 16.077], [-4.279, -0.701, 16.158], [-2.238, -0.992, 16.15], [-8.069, 2.196, 16.151], [-4.642, -2.829, 16.156], [-3.657, -9.664, 16.196], [-8.751, -2.222, 16.198], [-7.096, -4.549, 16.21], [-3.938, 1.475, 16.194], [-6.371, -0.39, 16.212], [-2.889, -5.321, 16.257], [-9.208, -4.527, 18.045], [-4.982, -5.027, 18.078], [-3.214, -7.471, 18.056], [-6.719, -2.55, 18.096], [-8.481, -0.05, 18.079], [-1.827, 1.384, 18.117], [-2.552, -3.128, 18.083], [-7.754, 4.438, 18.171], [-6.03, 1.896, 18.115], [-7.398, -6.938, 18.154], [-4.288, -0.546, 18.241], [-7.107, -4.758, 18.36], [-5.601, 4.141, 18.334], [-5.353, -7.228, 18.359], [-3.892, 1.797, 18.338], [-8.811, -2.294, 18.385], [-3.567, -9.611, 18.386], [-6.41, -0.401, 18.392], [-2.191, -0.937, 18.358], [-8.138, 2.159, 18.383], [-4.645, -2.811, 18.406], [-2.87, -5.309, 18.446], [-6.725, -2.551, 20.292], [-9.185, -4.528, 20.258], [-7.422, -6.988, 20.312], [-6.024, 1.917, 20.252], [-8.474, -0.064, 20.279], [-3.222, -7.49, 20.269], [-7.769, 4.412, 20.26], [-2.524, -3.045, 20.268], [-4.975, -5.019, 20.266], [-1.82, 1.414, 20.259], [-4.272, -0.541, 20.298], [-7.076, -4.769, 21.787], [-5.676, 4.154, 21.786], [-3.922, 1.679, 21.794], [-6.38, -0.308, 21.797], [-8.83, -2.296, 21.788], [-3.569, -9.719, 21.782], [-8.126, 2.167, 21.784], [-2.872, -5.26, 21.788], [-5.319, -7.248, 21.785], [-2.164, -0.801, 21.793], [-4.621, -2.79, 21.794], [-6.721, -2.54, 23.635], [-9.176, -4.513, 23.632], [-7.425, -6.996, 23.635], [-6.023, 1.916, 23.634], [-8.478, -0.064, 23.633], [-3.224, -7.488, 23.633], [-7.775, 4.403, 23.633], [-2.519, -3.027, 23.634], [-4.973, -5.015, 23.638], [-1.821, 1.42, 23.636], [-4.27, -0.55, 23.643], [-7.077, -4.767, 23.977], [-5.674, 4.151, 23.972], [-3.921, 1.68, 23.982], [-6.376, -0.309, 23.981], [-8.826, -2.289, 23.974], [-3.57, -9.72, 23.974], [-8.125, 2.171, 23.971], [-2.869, -5.258, 23.976], [-5.324, -7.247, 23.972], [-2.169, -0.806, 23.98], [-4.62, -2.782, 23.978], [-6.723, -2.541, 25.891], [-9.176, -4.516, 25.891], [-7.423, -6.994, 25.893], [-6.024, 1.921, 25.897], [-8.476, -0.056, 25.888], [-3.223, -7.492, 25.886], [-7.777, 4.398, 25.891], [-2.52, -3.032, 25.896], [-4.973, -5.014, 25.896], [-1.82, 1.426, 25.893], [-4.27, -0.552, 25.896], [-7.074, -4.764, 26.237], [-5.674, 4.153, 26.231], [-3.924, 1.678, 26.238], [-6.376, -0.313, 26.234], [-8.826, -2.284, 26.228], [-3.569, -9.723, 26.232], [-8.126, 2.168, 26.233], [-2.87, -5.265, 26.235], [-5.325, -7.25, 26.233], [-2.168, -0.798, 26.237], [-4.621, -2.78, 26.236], [-6.719, -2.535, 28.076], [-9.176, -4.523, 28.077], [-7.427, -6.994, 28.081], [-6.019, 1.92, 28.084], [-8.476, -0.055, 28.075], [-3.228, -7.493, 28.071], [-7.777, 4.397, 28.081], [-2.522, -3.028, 28.083], [-4.973, -5.018, 28.084], [-1.823, 1.421, 28.081], [-4.27, -0.552, 28.086], [-7.078, -4.78, 29.601], [-5.676, 4.149, 29.602], [-3.922, 1.676, 29.6], [-6.374, -0.318, 29.609], [-8.827, -2.275, 29.571], [-3.573, -9.734, 29.579], [-8.122, 2.179, 29.558], [-2.871, -5.266, 29.616], [-5.32, -7.247, 29.59], [-2.178, -0.81, 29.611], [-4.615, -2.771, 29.607]]}}], "notes_on_the_results": {"notes": ["the search could add or remove atoms at the chemical potentials given, as if from a reservoir, and the interface energy includes what that gained; had the two crystals been their only source, with pure elements left over, the same cells would give 2.14 J/m², or less if those elements reacted in turn"]}, "run_times": ["structure search with the learned potential PET-MAD, 3 runs (264 to 324 atoms): 865 to 1,620 s each on 16 vCPUs (AMD EPYC, Intel Xeon).", "r²SCAN relaxation in our DFT code, 3 runs (264 to 324 atoms): 656 to 1,601 s each on 60 vCPUs (AMD EPYC, Intel Xeon).", "r²SCAN single point in our DFT code (265 atoms): 1,485 s on 60 vCPUs (Intel Xeon).", "r²SCAN single point in our DFT code, 2 runs (264 to 324 atoms): 278 to 467 s each on 60 vCPUs (Intel Xeon)."]}